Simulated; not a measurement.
{"case": "Sn in place of Ge or Si at the interface of Ge on Si(001)", "method": "The results below are calculated by density functional theory, and not measured. Each follows the name of its functional. The learned potential PET-MAD relaxed 135 starting structures. From its lowest, r²SCAN in our DFT code (PAW, 500 eV, Gaussian smearing of 0.1 eV) relaxed 8 to 0.02 eV/Å on a shifted 3×3 k-mesh, and gave the listed sites' values on 6×6. The cell keeps the clean superlattice's size. HSE06, also in our DFT code, ran on the whole cell at r²SCAN's structures. Its value is its difference from r²SCAN on 3×3, added to r²SCAN's. Taking that on 2×2 instead moves the energies and shifts that are given by up to 0.01 eV. Band edges are the bulk crystal's in the same functional, placed in the cell by the potential at its atoms. For the lower density, only each region's lowest site, and any undistorted rival of a distorted one, were relaxed again by r²SCAN in a wider cell, with spin where they had it and values on 3×3. The meshes leave a change of under about 0.03 eV between the densities unresolved. A site has spin only where a moment is given. Nothing has spin–orbit coupling.", "check_against_measurements": "Eight partition energies, of B, P and As between Si or Ge and SiGe and of Be and Zn at junctions on GaAs and InP, were compared with values worked out from measured concentrations, after scaling to the measured alloy where that differed. r²SCAN had the preferred side right in all eight and missed them by 0.05 eV (root mean square), and HSE06 by 0.07 eV, against 0.12 eV for guessing no preference. Arsenic was tested only against Ge, and the values on Si are means over two ordered alloys, of which that with 25% Ge gave P no preference. No measurement tested the segregation energies to the interface itself, the shifts, the offsets, any interstitial, any other dopant or host, or any other sort of junction.", "numerical_checks": "In 13 cases at such junctions, r²SCAN single points in VASP came within 0.02 eV of our DFT code's for one segregation energy each and any shift, and a finer k-mesh moved those by up to 0.02 eV. A longer search found no lower site for that energy. In eight more, with Li, Na, Cu, Br, Tl, Pb, Sc and Cd, r²SCAN in VASP came within 0.03 eV.", "limits": "This is one ordered interface at 0 K, with one dopant atom in each cell. It has no steps, dislocations, vacancies, clusters or second phases, which can dominate a real sample, and nothing tests whether so much of the dopant would dissolve.", "interface": "Calculated figures here are r²SCAN's, unless another method is named. The cell is a coherent (001) superlattice of 27 Å of Si and 29 Å of Ge, in the diamond structure, at r²SCAN's lattice constant of Si (a = 5.444 Å). The Ge is compressed by 4.1% in the plane. In r²SCAN the clean cell has a gap of only 0.17 eV on a k-mesh through Γ, so a small shift of the bands can move charge between the layers. The atoms and the period were relaxed in r²SCAN from the ideal lattice's sites. No intermixed or stepped interface was tried, and there are no dislocations.", "definitions": "The segregation energy is that of the cell with Sn on the lowest site found at the interface, less that with it on the lowest found in one side's interior, both in place of Ge or Si. It is negative where the dopant prefers the interface, which reaches from about 3.6 Å under the boundary to 2.9 Å over it. The boundary is the height at which Si, below, meets Ge. The energies in sites count from that lowest site at the interface. Every cell is neutral and has one dopant, so in an interior too the dopants form a sheet. Its carriers can pass to the other side, 1 to 2 nm away, so that reference isn't a bulk crystal's at a set Fermi level. The shift is the rise that the dopant gives to the bands of Ge against those of Si, from the electrostatic potential at each side's deep atoms, followed along its slope to the boundary. Only one of the cell's two interfaces is doped. An offset is the edge of Ge less that of Si. Sn was also tried as an interstitial, with DFT only where the potential put that near the lowest. Sites that replace different atoms are compared at the chemical potentials that the crystals Si and Ge set.", "dopant_density_in_1e14_per_cm2": 1.69, "segregation_energy_eV": {"from the interior of Si": {"r2SCAN": -0.06, "HSE06": -0.04}, "from the interior of Ge": {"r2SCAN": -0.01, "HSE06": 0.0}}, "band_offset_shift_eV": {"r2SCAN": -0.01, "HSE06": -0.01}, "lowest_site_at_the_interface": {"relaxed_in": "r2SCAN", "place": "the second atomic layer of Ge", "sort": "in place of Ge", "height_over_the_boundary_A": 2.2, "neighbours": "4 Ge at 2.54 to 2.55 Å", "replaces_atom": 85}, "partition_energy_eV": {"inside Ge less inside Si": {"r2SCAN": -0.05, "HSE06": -0.04}}, "band_offsets_eV": {"r2SCAN": {"clean": {"valence": 0.81, "conduction": 0.32}, "doped": {"valence": 0.8, "conduction": 0.31}}, "HSE06": {"clean": {"valence": 0.87, "conduction": 0.27}, "doped": {"valence": 0.86, "conduction": 0.26}}}, "at_a_lower_density_in_r2SCAN": {"dopant_density_in_1e14_per_cm2": 0.84, "segregation_energy_eV": {"from the interior of Si": -0.04, "from the interior of Ge": -0.01}, "band_offset_shift_eV": -0.01, "neighbours_at_the_interface": "4 Ge at 2.55 Å"}, "sites": [{"relaxed_in": "r2SCAN", "place": "the interior of Si", "sort": "in place of Si", "height_over_the_boundary_A": -14.3, "neighbours": "4 Si at 2.52 Å", "replaces_atom": 37, "counts_as_the_interface": false, "energy_eV": {"r2SCAN": 0.06, "HSE06": 0.04}}, {"relaxed_in": "r2SCAN", "place": "the sixth atomic layer of Si", "sort": "in place of Si", "height_over_the_boundary_A": -7.5, "neighbours": "4 Si at 2.52 Å", "replaces_atom": 57, "counts_as_the_interface": false, "energy_eV": {"r2SCAN": 0.06}}, {"relaxed_in": "r2SCAN", "place": "the third atomic layer of Si", "sort": "in place of Si", "height_over_the_boundary_A": -3.4, "neighbours": "4 Si at 2.52 Å", "replaces_atom": 69, "counts_as_the_interface": true, "energy_eV": {"r2SCAN": 0.06}, "band_offset_shift_eV": {"r2SCAN": 0.0}}, {"relaxed_in": "r2SCAN", "place": "the first atomic layer of Si", "sort": "in place of Si", "height_over_the_boundary_A": -0.7, "neighbours": "2 Si at 2.52 Å and 2 Ge at 2.55 Å", "replaces_atom": 77, "counts_as_the_interface": true, "energy_eV": {"r2SCAN": 0.02, "HSE06": 0.01}, "band_offset_shift_eV": {"r2SCAN": -0.01, "HSE06": -0.01}}, {"relaxed_in": "r2SCAN", "place": "the first atomic layer of Ge", "sort": "in place of Ge", "height_over_the_boundary_A": 0.7, "neighbours": "2 Si at 2.52 Å and 2 Ge at 2.54 Å", "replaces_atom": 81, "counts_as_the_interface": true, "energy_eV": {"r2SCAN": 0.06}, "band_offset_shift_eV": {"r2SCAN": -0.01}}, {"relaxed_in": "r2SCAN", "place": "the second atomic layer of Ge", "sort": "in place of Ge", "height_over_the_boundary_A": 2.2, "neighbours": "4 Ge at 2.54 to 2.55 Å", "replaces_atom": 85, "counts_as_the_interface": true, "energy_eV": {"r2SCAN": 0.0, "HSE06": 0.0}, "band_offset_shift_eV": {"r2SCAN": -0.01, "HSE06": -0.01}}, {"relaxed_in": "r2SCAN", "place": "the interior of Ge", "sort": "in place of Ge", "height_over_the_boundary_A": 13.8, "neighbours": "4 Ge at 2.54 to 2.55 Å", "replaces_atom": 117, "counts_as_the_interface": false, "energy_eV": {"r2SCAN": 0.01, "HSE06": 0.0}}], "change_in_an_electrons_potential_energy": {"about": "In r²SCAN, with the dopant on that lowest site: the median over the other atoms in slices of 4 Å, against the deep atoms of Si.", "height_over_the_boundary_A": [-26, -22, -18, -14, -10, -6, -2, 2, 7, 10, 14, 18, 22, 25, 28], "eV": [0.0, 0.0, 0.0, 0.0, 0.0, 0.0, -0.02, -0.02, -0.02, -0.01, -0.01, -0.01, -0.01, -0.01, 0.0]}, "structures": {"about": "Cartesian positions in Å, both relaxed in r²SCAN. The doped one has the lowest site at the interface, and began from PET-MAD's relaxed structure. Atoms count from 1.", "cell": [[7.6995, 0.0, 0.0], [0.0, 7.6995, 0.0], [0.0, 0.0, 56.3538]], "boundary_z": 27.24, "clean": ["Si -0.001 0.001 0.698", "Si -0.001 3.850 0.698", "Si 3.849 0.000 0.698", "Si 3.849 3.850 0.699", "Si 1.924 0.000 2.054", "Si 1.924 3.850 2.054", "Si 5.774 0.000 2.054", "Si 5.774 3.850 2.054", "Si 1.924 1.925 3.415", "Si 1.924 5.775 3.416", "Si 5.774 1.925 3.415", "Si 5.774 5.775 3.416", "Si -0.001 1.925 4.776", "Si -0.001 5.775 4.776", "Si 3.849 1.925 4.776", "Si 3.849 5.775 4.776", "Si -0.001 0.000 6.136", "Si -0.001 3.850 6.136", "Si 3.849 0.000 6.137", "Si 3.849 3.850 6.136", "Si 1.924 0.000 7.497", "Si 1.924 3.850 7.497", "Si 5.774 0.001 7.497", "Si 5.774 3.850 7.497", "Si 1.924 1.925 8.858", "Si 1.924 5.775 8.857", "Si 5.774 1.926 8.857", "Si 5.774 5.775 8.857", "Si -0.001 1.925 10.218", "Si -0.001 5.775 10.218", "Si 3.849 1.925 10.218", "Si 3.849 5.775 10.218", "Si -0.001 0.000 11.578", "Si -0.001 3.850 11.578", "Si 3.849 0.000 11.578", "Si 3.849 3.850 11.578", "Si 1.924 0.000 12.939", "Si 1.924 3.850 12.939", "Si 5.774 0.000 12.939", "Si 5.774 3.850 12.939", "Si 1.924 1.925 14.299", "Si 1.924 5.775 14.299", "Si 5.774 1.925 14.299", "Si 5.774 5.775 14.299", "Si -0.001 1.925 15.660", "Si -0.001 5.774 15.660", "Si 3.849 1.925 15.660", "Si 3.849 5.775 15.660", "Si -0.001 0.000 17.020", "Si -0.001 3.850 17.020", "Si 3.849 0.000 17.020", "Si 3.849 3.850 17.020", "Si 1.924 0.000 18.381", "Si 1.924 3.850 18.381", "Si 5.774 0.000 18.381", "Si 5.774 3.850 18.381", "Si 1.925 1.925 19.741", "Si 1.924 5.775 19.741", "Si 5.774 1.925 19.741", "Si 5.774 5.775 19.741", "Si 0.000 1.924 21.102", "Si -0.001 5.774 21.102", "Si 3.850 1.924 21.102", "Si 3.849 5.774 21.101", "Si -0.001 -0.001 22.462", "Si -0.001 3.849 22.462", "Si 3.849 -0.001 22.462", "Si 3.849 3.849 22.462", "Si 1.924 -0.001 23.822", "Si 1.924 3.849 23.823", "Si 5.773 0.000 23.822", "Si 5.774 3.849 23.823", "Si 1.924 1.924 25.184", "Si 1.925 5.774 25.184", "Si 5.774 1.924 25.184", "Si 5.774 5.774 25.184", "Si -0.001 1.924 26.540", "Si 0.000 5.774 26.540", "Si 3.849 1.924 26.540", "Si 3.849 5.774 26.540", "Ge -0.002 -0.001 27.943", "Ge -0.001 3.849 27.943", "Ge 3.848 -0.001 27.943", "Ge 3.849 3.849 27.943", "Ge 1.923 0.000 29.405", "Ge 1.924 3.849 29.405", "Ge 5.773 -0.001 29.405", "Ge 5.774 3.850 29.404", "Ge 1.925 1.925 30.861", "Ge 1.925 5.774 30.861", "Ge 5.775 1.925 30.861", "Ge 5.775 5.774 30.861", "Ge 0.000 1.925 32.319", "Ge 0.000 5.775 32.319", "Ge 3.850 1.925 32.318", "Ge 3.850 5.774 32.319", "Ge -0.001 0.000 33.777", "Ge -0.001 3.850 33.777", "Ge 3.849 0.000 33.776", "Ge 3.848 3.849 33.777", "Ge 1.924 0.001 35.235", "Ge 1.924 3.850 35.235", "Ge 5.774 0.000 35.235", "Ge 5.774 3.850 35.235", "Ge 1.925 1.925 36.694", "Ge 1.924 5.775 36.692", "Ge 5.775 1.925 36.693", "Ge 5.774 5.775 36.693", "Ge 0.000 1.924 38.151", "Ge -0.001 5.775 38.151", "Ge 3.850 1.926 38.151", "Ge 3.849 5.775 38.151", "Ge 0.000 0.000 39.610", "Ge -0.001 3.850 39.609", "Ge 3.849 0.001 39.609", "Ge 3.849 3.851 39.609", "Ge 1.925 0.001 41.067", "Ge 1.924 3.851 41.067", "Ge 5.774 0.000 41.067", "Ge 5.774 3.850 41.067", "Ge 1.924 1.926 42.525", "Ge 1.924 5.775 42.525", "Ge 5.774 1.925 42.525", "Ge 5.774 5.774 42.526", "Ge -0.001 1.926 43.983", "Ge -0.001 5.775 43.983", "Ge 3.849 1.925 43.983", "Ge 3.849 5.775 43.983", "Ge 0.000 0.001 45.441", "Ge 0.000 3.850 45.441", "Ge 3.850 0.000 45.441", "Ge 3.850 3.850 45.442", "Ge 1.925 0.000 46.899", "Ge 1.925 3.849 46.899", "Ge 5.775 0.001 46.899", "Ge 5.775 3.851 46.900", "Ge 1.924 1.925 48.357", "Ge 1.924 5.774 48.357", "Ge 5.773 1.926 48.357", "Ge 5.774 5.776 48.357", "Ge -0.001 1.925 49.815", "Ge 0.000 5.775 49.816", "Ge 3.849 1.925 49.816", "Ge 3.849 5.775 49.815", "Ge 0.000 0.001 51.274", "Ge 0.000 3.850 51.273", "Ge 3.850 0.000 51.273", "Ge 3.850 3.851 51.273", "Ge 1.925 0.001 52.732", "Ge 1.925 3.850 52.731", "Ge 5.775 0.000 52.731", "Ge 5.775 3.850 52.731", "Ge 1.924 1.926 54.187", "Ge 1.924 5.775 54.187", "Ge 5.774 1.925 54.187", "Ge 5.774 5.775 54.187", "Ge -0.001 1.925 55.649", "Ge -0.001 5.775 55.649", "Ge 3.849 1.925 55.649", "Ge 3.849 5.775 55.649"], "doped": ["Si 0.000 0.002 0.678", "Si 0.000 3.852 0.678", "Si 3.850 0.002 0.678", "Si 3.850 3.852 0.678", "Si 1.925 0.002 2.032", "Si 1.925 3.852 2.032", "Si 5.775 0.002 2.032", "Si 5.775 3.852 2.032", "Si 1.925 1.927 3.391", "Si 1.925 5.777 3.391", "Si 5.775 1.927 3.391", "Si 5.775 5.777 3.391", "Si 0.000 1.927 4.749", "Si 0.000 5.777 4.749", "Si 3.850 1.927 4.749", "Si 3.850 5.777 4.749", "Si 0.000 0.002 6.107", "Si 0.000 3.852 6.108", "Si 3.850 0.002 6.107", "Si 3.850 3.852 6.107", "Si 1.925 0.002 7.466", "Si 1.925 3.852 7.466", "Si 5.775 0.002 7.466", "Si 5.775 3.852 7.466", "Si 1.925 1.926 8.824", "Si 1.925 5.777 8.824", "Si 5.775 1.927 8.825", "Si 5.775 5.777 8.825", "Si 0.001 1.927 10.183", "Si 0.001 5.777 10.183", "Si 3.850 1.926 10.183", "Si 3.850 5.777 10.183", "Si 0.001 0.002 11.543", "Si 0.001 3.852 11.541", "Si 3.850 0.002 11.543", "Si 3.850 3.852 11.541", "Si 1.925 0.002 12.902", "Si 1.925 3.852 12.901", "Si 5.775 0.002 12.901", "Si 5.775 3.852 12.899", "Si 1.925 1.927 14.261", "Si 1.925 5.776 14.260", "Si 5.775 1.928 14.259", "Si 5.775 5.775 14.259", "Si -0.001 1.929 15.619", "Si -0.001 5.776 15.618", "Si 3.851 1.928 15.619", "Si 3.851 5.775 15.618", "Si -0.001 0.002 16.975", "Si 0.000 3.852 16.980", "Si 3.852 0.002 16.975", "Si 3.851 3.852 16.980", "Si 1.925 0.001 18.328", "Si 1.925 3.852 18.338", "Si 5.775 0.001 18.336", "Si 5.775 3.852 18.341", "Si 1.925 1.921 19.690", "Si 1.925 5.782 19.692", "Si 5.775 1.924 19.698", "Si 5.776 5.778 19.699", "Si 0.004 1.921 21.052", "Si 0.004 5.782 21.054", "Si 3.846 1.922 21.052", "Si 3.847 5.782 21.053", "Si 0.001 0.003 22.423", "Si 0.011 3.850 22.401", "Si 3.850 0.002 22.422", "Si 3.843 3.851 22.400", "Si 1.926 0.001 23.786", "Si 1.927 3.850 23.774", "Si 5.775 0.001 23.784", "Si 5.776 3.848 23.734", "Si 1.927 1.929 25.145", "Si 1.927 5.770 25.144", "Si 5.775 1.952 25.115", "Si 5.775 5.747 25.112", "Si -0.014 1.945 26.483", "Si -0.015 5.750 26.482", "Si 3.866 1.950 26.482", "Si 3.867 5.754 26.484", "Ge -0.078 -0.002 27.831", "Ge 0.004 3.848 27.927", "Ge 3.934 0.002 27.831", "Ge 3.849 3.851 27.928", "Sn 1.928 -0.007 29.397", "Ge 1.927 3.844 29.405", "Ge 5.777 -0.004 29.373", "Ge 5.777 3.846 29.388", "Ge 1.925 2.006 30.948", "Ge 1.929 5.681 30.949", "Ge 5.778 1.920 30.846", "Ge 5.774 5.772 30.845", "Ge -0.024 1.942 32.351", "Ge -0.024 5.754 32.345", "Ge 3.877 1.939 32.348", "Ge 3.878 5.747 32.351", "Ge 0.001 -0.004 33.784", "Ge -0.031 3.850 33.825", "Ge 3.852 -0.006 33.783", "Ge 3.886 3.842 33.828", "Ge 1.927 -0.006 35.243", "Ge 1.926 3.845 35.242", "Ge 5.776 -0.007 35.246", "Ge 5.779 3.843 35.309", "Ge 1.925 1.920 36.703", "Ge 1.927 5.769 36.703", "Ge 5.777 1.901 36.727", "Ge 5.776 5.785 36.728", "Ge 0.008 1.914 38.171", "Ge 0.008 5.776 38.170", "Ge 3.845 1.915 38.169", "Ge 3.845 5.775 38.171", "Ge 0.009 -0.005 39.631", "Ge 0.002 3.845 39.619", "Ge 3.843 -0.004 39.630", "Ge 3.850 3.844 39.619", "Ge 1.926 -0.004 41.091", "Ge 1.926 3.846 41.077", "Ge 5.776 -0.003 41.076", "Ge 5.776 3.846 41.074", "Ge 1.926 1.925 42.538", "Ge 1.927 5.767 42.537", "Ge 5.776 1.922 42.531", "Ge 5.776 5.771 42.531", "Ge 0.000 1.924 43.989", "Ge 0.000 5.771 43.989", "Ge 3.853 1.924 43.989", "Ge 3.853 5.771 43.989", "Ge 0.001 -0.003 45.442", "Ge 0.000 3.847 45.445", "Ge 3.852 -0.002 45.442", "Ge 3.853 3.848 45.445", "Ge 1.926 -0.001 46.897", "Ge 1.926 3.849 46.898", "Ge 5.776 -0.001 46.898", "Ge 5.776 3.849 46.901", "Ge 1.926 1.923 48.352", "Ge 1.926 5.774 48.353", "Ge 5.776 1.923 48.354", "Ge 5.776 5.774 48.354", "Ge 0.002 1.925 49.809", "Ge 0.002 5.775 49.809", "Ge 3.851 1.924 49.808", "Ge 3.851 5.775 49.808", "Ge 0.001 0.000 51.264", "Ge 0.001 3.850 51.263", "Ge 3.850 0.000 51.264", "Ge 3.850 3.850 51.263", "Ge 1.926 0.001 52.719", "Ge 1.926 3.851 52.719", "Ge 5.775 0.001 52.719", "Ge 5.775 3.851 52.718", "Ge 1.925 1.926 54.172", "Ge 1.925 5.776 54.172", "Ge 5.775 1.926 54.172", "Ge 5.775 5.776 54.172", "Ge 0.000 1.927 55.631", "Ge 0.000 5.777 55.631", "Ge 3.850 1.927 55.631", "Ge 3.850 5.777 55.631"]}, "run_times": ["r²SCAN relaxation in our DFT code, 9 runs (160 atoms): 106 to 226 s each on 16 vCPUs (AMD EPYC).", "search of the dopant's sites with the learned potential PET-MAD (160 atoms): 387 s on 16 vCPUs (AMD EPYC).", "r²SCAN single point in our DFT code, 27 runs (2 to 160 atoms): 4 to 323 s each on 16 vCPUs (AMD EPYC, Intel Xeon).", "HSE06 single point in our DFT code, 10 runs (160 atoms): 85 to 300 s each on 32 vCPUs (AMD EPYC).", "HSE06 single point in our DFT code, 2 runs (2 atoms): 7 to 8 s each on 16 vCPUs (AMD EPYC).", "r²SCAN relaxation in our DFT code, 4 runs (320 atoms): 99 to 230 s each on 32 vCPUs (AMD EPYC).", "r²SCAN single point in our DFT code, 4 runs (320 atoms): 265 to 337 s each on 32 vCPUs (AMD EPYC).", "r²SCAN band edges of a bulk crystal in our DFT code, 4 runs (2 atoms): 4 to 6 s each on 16 vCPUs (AMD EPYC).", "HSE06 band edges of a bulk crystal in our DFT code, 2 runs (2 atoms): 6 to 8 s each on 16 vCPUs (AMD EPYC)."]}